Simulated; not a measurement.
{"formula": "TiPtGa", "space_group": "P6_3/mmc", "property": "optical response and colour of a metal", "method": {"name": "r²SCAN", "program": "dft", "known_error": "In our tests on 21 metals, its reflectance near 633 nm missed the measured one by 4 percentage points in the median, but by 19 to 28 in copper, TiN and AuAl₂, and in an earlier test by 38 in VN."}, "notes": ["The spectrum is that of independent particles, without local fields or spin–orbit coupling. The free electrons' damping isn't calculated, but taken as 0.1 eV. The transitions between bands are smeared by 0.1 eV, and their lifetimes, which would smooth peaks and dips, are left out.", "A reflectance is a flat surface's at normal incidence, and the colour is that of its mirror reflection in daylight. They and ε are means over polarisations. The film is free-standing and has that mean ε, and the sunlight is AM1.5G. The sphere is far smaller than the wavelength, and a value for a range is a mean over photon energy.", "These are the figures of the magnetic order that is given, and can change much with that order. The plasma energy and colour can be far off if the moments are false. Its magnetic order, with its orbitals, has less symmetry than the structure, and so adds to any difference between polarisations. Domains, or warmth, would average that part out.", "The lowest plasmon is taken as the first energy at which ε₁ rises through zero with an ε₂ under 2, or under 5 if that zero is sharp. The strongest peak of energy loss can lie far higher. Over 8 eV ε₁ often grazes zero, so the plasmon can be many eV wide, and another zero could have counted. Its energy hasn't been tested against measurement.", "The remaining notes are on the crystal's structure and ground state.", "A real form can lie above another if it is made at high pressure or temperature. DFT can also misrank two forms, as r²SCAN puts rutile above anatase, and hcp Co above bcc."], "caution": "The crystal's structure or ground state is in some doubt; see the notes after the results.", "values": {"unscreened_plasma_energy_of_free_electrons_eV": 3.58, "least_unscreened_plasma_energy_over_polarisations_eV": 3.46, "polarisation_of_plasmon_and_onset": "none, as they are those of the mean ε", "lowest_plasmon_eV": 15.47, "interband_onset_eV": null, "reflectance_percent": {"450 nm": 49, "550 nm": 53, "633 nm": 54, "650 nm": 54}, "permittivity_at_633_nm": {"ε1": -0.45, "ε2": 19}, "interband_ε2": {"0.5 eV": 88, "0.75 eV": 29, "1 eV": 37, "1.25 eV": 35, "1.5 eV": 23, "2 eV": 19, "3 eV": 12, "5 eV": 9.2}, "plasmonic_quality_−ε1/ε2_at_633_nm": 0.02, "colour_CIELAB": {"L*": 78, "a*": -1, "b*": 5, "C*": 5}, "sunlight_absorbed_by_an_opaque_piece_percent": 42, "daylight_through_a_10_nm_film_percent": 27, "width_of_hyperbolic_range_eV": 0.0, "absorption_of_a_small_sphere_in_water_um2_per_um3": {"400 to 700 nm": 16, "700 to 1350 nm": 4.6}, "mean_interband_ε2_from_800_to_2500_nm": 36}, "structure": {"cell": {"a": 4.365, "c": 5.558}, "sites": [["Ti", "2a", 0, 0, 0], ["Pt", "2c", "1/3", "2/3", 0.25], ["Ga", "2d", "1/3", "2/3", 0.75]], "relaxed_in": "r²SCAN", "starting_structure": "a calculated one from the Materials Project"}, "ground_state": {"method": "r²SCAN", "program": "dft", "energy_above_hull_meV_per_atom": 17, "magnetic_order": "antiferromagnetic"}, "notes_on_the_results": {"notes": ["The DFT code found the electrons' ground state again for the spectrum, with its own PAW datasets, at the structure that an earlier build had relaxed. The spectrum's ε₁ includes, at each photon energy, the part from the empty bands above those that are summed, and from the atoms' cores where their datasets allow that.", "The free electrons' plasma energy is 3.58 eV (3.6 across c and 3.5 along c). The mean ε₁ first rises through zero at 0.95 eV, but with an ε₂ of 34 that is too damped to count as a plasmon. The lowest zero that is sharp, or has little loss, is the plasmon at 15.47 eV.", "Up to 8 eV, the mean ε₂ of the transitions between bands has local peaks of 40 at 1.1 eV and 16 at 4.2 eV. It is already over 1 at 0.3 eV, the lowest energy that is looked at, so no onset is given. A clear window, in which it stays under 1 just above the plasmon, is looked for only where the plasmon lies under 5 eV.", "At 633 nm, by axis, ε is 3.8 + 18i across c and −8.9 + 20i along c. Depending on the polarisation, it reflects 49% across c and 64% along c, a contrast of 14 points by the unrounded values.", "Between 0.5 and 5 eV, a small sphere of it in water absorbs with its most prominent peak at 3.04 eV, where its cross-section for each volume is 25 μm² per μm³ and ε is −2.4 + 7.2i for the polarisation that absorbs most. By 5 eV that cross-section has risen further, to 55. The sphere's plasmon needs ε₁ near −3.5 and a small ε₂.", "From 0.82 eV to 3.17 eV, ε₁ is negative for one polarisation and positive for another, and that is the widest of several such stretches. But to count as hyperbolic it has to be larger in size than ε₂ in both, and no such range is 0.05 eV wide. Within that stretch it comes nearest at 2.64 eV, where ε is 6.3 + 13i across c and −6.9 + 12i along c.", "ε₁ only grazes zero at the plasmon of 15.47 eV, so a small change in ε₁ would remove that crossing. At energies just above the plasmon it stays under 0.01, and it turns negative again at 15.56 eV. Its widest positive stretch after that is from 17.21 eV to the spectrum's end, at 24.00 eV.", "The remaining notes are on the crystal's structure and ground state.", "The crystal lies 17 meV per atom above another structure of this formula, one built by analogy with a form of HfPtGa, in space group P-62c.", "DFT often gives a metal weak moments that the real one lacks, so this one's may not be real.", "In its magnetic order, a distortion shifts atoms by up to 0.02 Å, which is averaged out in the structure that is given."]}, "run_times": {"this_property": ["r²SCAN single point with independent-particle optics (12 atoms, 864 k-points, 99 empty bands, k·p interpolation between the k-points, spin-polarised): 1.7 min on 16 vCPUs (Intel Xeon)."]}}